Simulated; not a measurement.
{"formula": "Tl2MnAuBr6", "space_group": "P1", "property": "magnetic ground state among collinear orders", "method": {"name": "r²SCAN+U+rVV10 (U = 1.7 eV on Mn)", "program": "dft", "known_error": "On oxides and halides with a U in our tests, it told rightly whether a magnet has a net moment or is an antiferromagnet in 158 of 184, missed measured ordered moments by 0.3 μB on average, and gave an order to 10 of 11 that really have none. Its competing phases and elements may have used any of our builds. Put on one zero, their energies agreed within 0.13 meV per atom in nine of ten, but about one magnetic run in fifty ended in another state."}, "notes": ["The moments are spins alone, and a site's is that within a sphere whose radius is about 0.4 of its atom's shortest bond.", "A label such as Br1 counts that element's sites, in the structure's order.", "The values with spin–orbit coupling rest on a further run, with no atom moved and the spins started along c. All the others leave it out.", "In our tests on five chlorides and bromides, the gap in r²SCAN with a U was up to 1.5 eV too narrow."], "caution": "Some of these results are doubtful; see the notes after them.", "values": {"magnetic_order": "ferromagnetic", "kind_of_order_is_decided_in_this_method": true, "net_moment_μB_per_formula_unit": 4.0, "magnetisation_T": 0.16, "site_moments_μB": {"Mn": 4.06, "Au": -0.05, "Br1": -0.06, "Br2": -0.09, "Br5": -0.04, "Br6": -0.07}, "with_spin_orbit": {"sizes_of_spin_moments_μB": {"Mn": 4.07}, "net_spin_moment_μB_per_formula_unit": 4.02}, "without_it_on_the_same_k_points": {"sizes_of_spin_moments_μB": {"Mn": 4.06}, "net_spin_moment_μB_per_formula_unit": 4.0}, "list_of_orders": [{"order": "parallel spins", "energy_meV_per_magnetic_atom": 0}, {"order": "spins opposed in half of the Mn–Mn pairs at 7.12 Å, none at 7.14 Å and none at 7.51 Å", "energy_meV_per_magnetic_atom": 3.6}, {"order": "spins opposed in all of the Mn–Mn pairs at 7.12 Å, none at 7.14 Å and none at 7.51 Å", "energy_meV_per_magnetic_atom": 6.6}, {"order": "spins opposed in none of the Mn–Mn pairs at 7.12 Å, all at 7.14 Å and none at 7.51 Å", "energy_meV_per_magnetic_atom": 9.4}]}, "structure": {"cell": {"a": 7.141, "b": 7.115, "c": 7.656, "alpha": 65.68, "beta": 60.91, "gamma": 92.13}, "sites": [["Tl", "1a", 0, 0, 0], ["Tl", "1a", 0.4821, 0.5085, -0.0942], ["Mn", "1a", 0.251, 0.7635, 0.446], ["Au", "1a", 0.9713, 0.2742, 0.2382], ["Br", "1a", 0.3992, 0.451, 0.5177], ["Br", "1a", 0.5033, 0.9442, 0.5024], ["Br", "1a", 0.4835, 1.005, 0.0039], ["Br", "1a", 0.9145, 0.5415, -0.0387], ["Br", "1a", 1.0101, 1.0176, 0.5377], ["Br", "1a", 0.9499, 0.5748, 0.4475]], "relaxed_in": "r²SCAN+U+rVV10 (U = 1.7 eV on Mn)", "starting_structure": "a calculated one from the Alexandria database"}, "ground_state": {"method": "r²SCAN+U+rVV10", "program": "dft", "energy_above_hull_meV_per_atom": 92}, "notes_on_the_results": {"notes": ["By their coarse meshes of k-points, the list's energies can be several meV off.", "The crystal's relaxation moved far from the starting structure.", "This is the lowest state found from 13 collinear starts. The list's distances and energies, per Mn, are from rougher runs with fewer k-points, on the structure relaxed from parallel spins. With the two compared states relaxed and with the full k-points, the best other state of short period (spins opposed in all of the pairs at 7.12 Å, none at 7.14 Å and none at 7.51 Å) lies 6.3 meV per Mn higher. An order that turns over less often, as with two layers up and two down, or unevenly, as with one spin in four, lies closer to parallel spins, at +3.4 meV per Mn with the full k-points, but isn't counted as the best other state. The list leaves out further states, from +10.2 up.", "The electrons with a U may settle in several states, and this is the lowest that a search found in this cell."]}}